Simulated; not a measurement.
{"material": "amorphous SiO₂/largely crystalline HfO₂ with an oxide layer of 75% V and 25% La", "family": "dipole layers between amorphous silica and largely crystalline hafnia", "design": {"dopant": "La", "codopant": "V", "share": 75}, "added_cations_1e14_per_cm2": {"La": 1.81, "V": 5.44}, "method": "Learned potentials made this structure. NEP89 quenched the two films, and PET-MAD relaxed them, and then, with every mass set to 25 u, melted the middle of the stack at 5000 K, held it at 3200 K for 4.5 ps, cooled it to 1400 K in 9 ps and then to 100 K, and relaxed it. r²SCAN at 500 eV (PAW, Γ point, dipole correction) then relaxed it for up to 12 steps, towards 0.12 eV/Å. Atoms tagged 0 stayed where the potentials put them, and those tagged 2 moved as one body. The undoped stacks' and crystalline oxides' values were calculated beforehand in the DFT code, with the same PAW files. A threshold shift is the vacuum step of a blank, which is the same stack with a layer of HfO₂, less this stack's.", "check_against_measurements": "This method missed its check: for six elements, differences between mean shifts were 0.32 V off, where 0.25 was allowed and predicting no change gives 0.44. That supports a large change's direction, and not its size. The other quantities are unchecked. No measured shift was compared for V.", "limits": "There is no silicon channel, gate metal or fixed charge, and the layer was put at the interface by hand. The potentials have no explicit long-range electrostatics. PET-MAD's energies favour large dipoles more than r²SCAN's do, so it probably exaggerates differences between layers. The slab's free faces can set its gap. The melt's height is fixed by an assumed volume for each oxide, which the added thickness mostly repeats.", "note": "This is one small glass. Its step scatters from glass to glass by 0.6 to 1.2 V, depending on the layer, so only the mean of many is a prediction. A state's shares are as the DFT code divides it among the atoms, and another division would give other shares.", "zero_of_the_shifts": "The blank only adds HfO₂ to HfO₂, which should shift nothing, yet its vacuum step lies 0.26 ± 0.05 V from that of the stack with no layer, for an unknown cause. So the zero of these shifts is unsure by about that much, and those from the blank were mostly more negative than the measured ones.", "threshold_shift_of_all_cells_V": {"mean": -0.343, "standard_error": 0.073, "cells": 127, "mean_from_the_stack_with_no_layer": -0.077}, "r2SCAN": {"vacuum_step_hafnia_less_silica_eV": -1.59, "slab_gap_eV": 2.171, "highest_filled_state_shares": {"O": 0.92, "Si": 0.0, "Hf": 0.04, "V": 0.02, "La": 0.02}, "lowest_empty_state_shares": {"O": 0.23, "Si": 0.0, "Hf": 0.03, "V": 0.74, "La": 0.0}, "threshold_shift_V": -0.07, "largest_force_left_eV_per_angstrom": 0.637, "dopants": {"La": {"effective_coordination_number": 5.63, "oxygen_bond_angstrom": 2.444, "share_of_its_oxygens_on_Si": 0.09, "share_of_its_oxygens_on_Hf": 0.64}, "V": {"effective_coordination_number": 3.91, "oxygen_bond_angstrom": 1.714, "share_of_its_oxygens_on_Si": 0.2, "share_of_its_oxygens_on_Hf": 0.6}}, "Si_O_Si_bridges": 43, "oxygens_on_one_Si": 10, "O_O_bonds": 0}, "structure_from_the_learned_potentials": {"cell_angstrom": [10.5, 10.5, 30.0], "elements": "O O O O O O Si O O O O Si O Si O O O O O O Si Si O O O Si O O Si Si O O Si O O O Si Si O O O Si O Si O Si O O O O O Si Si Si O O Si Si O Si O Si O Si O O O Si O O O Si O Hf Hf O O Hf O Hf Hf O O Hf O O Hf O O O O O Hf Hf Hf O O O O O O Hf O Hf O O O Hf O Hf O Hf Hf Hf O O Hf O O O O O O Hf O O O O O O O O Hf O O O Hf Hf O O Hf Hf O O V O O O V O V O O O O La V O O O V O O O O O V La O O", "tags": "01110010100100101010101110010100001011001011010001100111001001001101110112221122112222222111111122212222122211122111112121111222112112212122211111111111111111111111111111", "positions_angstrom": [[5.513, 0.102, 5.636], [9.704, 0.739, 10.057], [0.244, 6.802, 12.098], [6.226, 6.944, 10.547], [1.048, 9.253, 6.399], [4.401, 6.578, 8.524], [4.312, 3.663, 9.735], [0.268, 1.223, 5.595], [8.635, 9.205, 17.144], [9.171, 1.807, 7.581], [7.974, 6.078, 5.466], [6.347, 1.53, 15.035], [6.774, 4.021, 6.445], [9.333, 6.546, 8.208], [8.055, 0.07, 12.174], [2.059, 8.61, 8.713], [9.48, 8.807, 10.948], [5.366, 3.629, 8.526], [9.425, 6.492, 9.796], [2.837, 3.448, 9.086], [5.192, 7.61, 9.49], [8.251, 4.642, 6.245], [4.206, 4.926, 10.778], [8.229, 6.726, 12.132], [5.722, 7.367, 20.927], [6.03, 10.327, 8.65], [4.247, 4.987, 6.482], [5.906, 0.144, 10.252], [10.263, 1.562, 8.733], [2.739, 9.084, 10.106], [8.074, 7.434, 7.653], [4.642, 2.486, 6.227], [9.298, 1.867, 5.961], [9.106, 3.44, 5.523], [0.094, 0.122, 12.62], [2.879, 0.58, 6.135], [7.221, 9.709, 13.289], [1.572, 7.608, 12.494], [4.71, 0.629, 8.109], [7.489, 8.835, 5.54], [4.06, 0.811, 12.422], [4.408, 0.924, 6.519], [1.795, 8.761, 11.377], [4.494, 0.815, 10.868], [7.22, 0.104, 7.596], [2.963, 5.054, 11.856], [5.75, 8.758, 8.413], [9.016, 5.047, 7.634], [2.831, 7.26, 6.579], [1.699, 2.173, 11.217], [3.212, 0.117, 10.105], [1.318, 0.357, 6.515], [1.547, 7.996, 7.305], [1.554, 3.356, 10.107], [2.784, 6.523, 12.546], [1.611, 4.744, 10.961], [7.268, 7.373, 6.22], [4.265, 6.544, 6.902], [6.357, 8.485, 12.674], [5.257, 3.793, 6.914], [1.049, 0.831, 8.052], [6.63, 6.956, 12.151], [5.643, 7.14, 6.26], [7.098, 10.354, 5.984], [4.694, 2.387, 10.61], [4.067, 8.239, 10.44], [0.276, 7.023, 7.588], [9.474, 10.354, 11.41], [6.051, 5.841, 13.185], [0.223, 3.033, 9.267], [8.124, 0.929, 5.323], [9.459, 7.213, 11.234], [2.612, 2.185, 20.853], [0.482, 1.883, 24.247], [0.483, 7.138, 24.245], [5.735, 3.036, 24.668], [9.151, 2.039, 20.827], [9.072, 0.807, 17.127], [9.236, 8.288, 24.67], [9.234, 9.723, 23.141], [0.413, 0.704, 20.543], [9.321, 9.925, 21.022], [2.228, 8.286, 24.671], [7.482, 7.139, 24.25], [7.482, 0.634, 22.66], [3.982, 0.634, 22.658], [2.233, 4.472, 23.148], [5.733, 8.287, 24.677], [9.233, 5.845, 24.618], [5.761, 4.801, 20.987], [10.206, 10.465, 18.754], [2.121, 7.048, 16.809], [3.57, 0.53, 16.604], [0.521, 6.206, 17.154], [3.94, 0.662, 20.461], [2.223, 2.077, 16.399], [7.486, 3.36, 22.854], [3.983, 5.885, 22.663], [0.486, 5.877, 22.665], [8.022, 1.952, 18.587], [0.484, 3.351, 22.856], [3.982, 7.136, 24.249], [5.73, 0.596, 24.615], [2.232, 9.721, 23.14], [0.847, 2.572, 14.174], [0.483, 8.601, 22.847], [2.235, 5.844, 24.62], [5.734, 4.476, 23.144], [5.203, 1.581, 16.218], [9.119, 8.722, 19.307], [1.242, 8.391, 13.907], [5.732, 9.724, 23.146], [9.236, 4.474, 23.147], [7.495, 5.952, 20.549], [2.311, 7.177, 20.483], [9.26, 4.712, 20.994], [2.528, 2.035, 12.95], [0.661, 2.389, 19.336], [2.231, 3.033, 24.676], [3.589, 0.54, 18.551], [3.983, 3.359, 22.859], [0.471, 4.898, 18.927], [2.282, 4.738, 20.927], [4.035, 6.175, 20.522], [3.913, 9.266, 16.062], [9.232, 0.593, 24.614], [3.984, 8.607, 22.861], [0.482, 0.627, 22.662], [4.512, 4.95, 15.392], [7.374, 7.496, 19.091], [7.482, 5.886, 22.666], [5.649, 1.948, 20.131], [7.385, 1.022, 20.495], [9.233, 3.035, 24.673], [5.731, 5.845, 24.618], [0.074, 7.455, 18.732], [7.483, 1.89, 24.243], [0.52, 6.315, 20.497], [7.482, 8.608, 22.859], [2.231, 0.591, 24.612], [3.982, 1.886, 24.244], [9.333, 3.447, 19.345], [3.242, 3.441, 18.61], [4.801, 8.566, 18.727], [2.1, 3.383, 19.755], [7.737, 4.677, 18.953], [9.503, 6.888, 15.984], [7.75, 1.384, 15.803], [6.068, 8.615, 19.716], [7.34, 9.94, 19.262], [0.806, 10.096, 14.163], [6.083, 2.879, 14.154], [3.176, 3.887, 12.959], [10.453, 10.48, 15.553], [6.25, 0.212, 14.088], [4.325, 7.132, 16.641], [5.934, 4.628, 14.603], [1.086, 4.593, 16.028], [4.62, 5.722, 18.685], [9.212, 7.264, 20.819], [0.892, 2.939, 15.83], [8.352, 9.025, 14.286], [6.804, 7.539, 15.994], [6.983, 4.718, 15.849], [2.153, 10.15, 20.95], [2.289, 0.375, 14.357], [8.309, 8.114, 15.816], [5.735, 3.647, 18.294], [5.626, 9.978, 20.997], [10.044, 2.566, 16.916]]}, "structure_after_r2SCAN": {"cell_angstrom": [10.5, 10.5, 30.0], "elements": "O O O O O O Si O O O O Si O Si O O O O O O Si Si O O O Si O O Si Si O O Si O O O Si Si O O O Si O Si O Si O O O O O Si Si Si O O Si Si O Si O Si O Si O O O Si O O O Si O Hf Hf O O Hf O Hf Hf O O Hf O O Hf O O O O O Hf Hf Hf O O O O O O Hf O Hf O O O Hf O Hf O Hf Hf Hf O O Hf O O O O O O Hf O O O O O O O O Hf O O O Hf Hf O O Hf Hf O O V O O O V O V O O O O La V O O O V O O O O O V La O O", "tags": "01110010100100101010101110010100001011001011010001100111001001001101110112221122112222222111111122212222122211122111112121111222112112212122211111111111111111111111111111", "positions_angstrom": [[5.513, 0.102, 5.636], [9.697, 0.688, 9.986], [0.237, 6.773, 12.092], [6.284, 6.938, 10.434], [1.048, 9.253, 6.399], [4.401, 6.578, 8.524], [4.314, 3.656, 9.724], [0.268, 1.223, 5.595], [8.617, 9.265, 16.843], [9.171, 1.807, 7.581], [7.974, 6.078, 5.466], [6.485, 1.572, 14.793], [6.774, 4.021, 6.445], [9.333, 6.546, 8.208], [8.02, 0.103, 11.991], [2.059, 8.61, 8.713], [9.448, 8.755, 10.881], [5.366, 3.629, 8.526], [9.44, 6.434, 9.79], [2.837, 3.448, 9.086], [5.193, 7.616, 9.46], [8.251, 4.642, 6.245], [4.235, 4.932, 10.747], [8.219, 6.71, 12.107], [5.797, 7.485, 20.594], [6.03, 10.327, 8.65], [4.247, 4.987, 6.482], [5.905, 0.144, 10.248], [10.263, 1.562, 8.733], [2.757, 9.078, 10.096], [8.074, 7.434, 7.653], [4.642, 2.486, 6.227], [9.298, 1.867, 5.961], [9.106, 3.44, 5.523], [0.081, 0.042, 12.502], [2.879, 0.58, 6.135], [7.223, 9.725, 13.101], [1.584, 7.564, 12.437], [4.71, 0.629, 8.109], [7.489, 8.835, 5.54], [4.122, 0.848, 12.438], [4.408, 0.924, 6.519], [1.786, 8.728, 11.337], [4.506, 0.824, 10.87], [7.22, 0.104, 7.596], [3.006, 5.058, 11.827], [5.75, 8.758, 8.413], [9.016, 5.047, 7.634], [2.831, 7.26, 6.579], [1.822, 2.189, 11.259], [3.221, 0.111, 10.133], [1.318, 0.357, 6.515], [1.547, 7.996, 7.305], [1.58, 3.333, 10.14], [2.824, 6.535, 12.497], [1.639, 4.741, 10.968], [7.268, 7.373, 6.22], [4.265, 6.544, 6.902], [6.334, 8.494, 12.547], [5.257, 3.793, 6.914], [1.049, 0.831, 8.052], [6.634, 6.975, 12.028], [5.643, 7.14, 6.26], [7.098, 10.354, 5.984], [4.709, 2.392, 10.606], [4.084, 8.23, 10.438], [0.276, 7.023, 7.588], [9.455, 10.31, 11.31], [5.945, 5.857, 12.982], [0.234, 3.004, 9.322], [8.124, 0.929, 5.323], [9.462, 7.171, 11.211], [2.932, 2.382, 20.371], [0.546, 2.001, 23.86], [0.546, 7.256, 23.858], [5.798, 3.154, 24.282], [9.208, 2.136, 20.486], [9.176, 0.844, 16.808], [9.3, 8.405, 24.283], [9.297, 9.84, 22.754], [0.444, 0.773, 20.173], [9.355, 10.017, 20.645], [2.291, 8.403, 24.284], [7.546, 7.257, 23.863], [7.545, 0.751, 22.274], [4.045, 0.751, 22.271], [2.296, 4.59, 22.761], [5.796, 8.405, 24.291], [9.296, 5.963, 24.232], [5.815, 4.907, 20.599], [10.313, 10.493, 18.405], [2.359, 6.893, 16.516], [3.659, 0.655, 16.175], [0.657, 6.247, 16.785], [4.014, 0.707, 20.013], [2.626, 2.42, 15.435], [7.549, 3.478, 22.467], [4.046, 6.002, 22.276], [0.549, 5.994, 22.279], [8.155, 2.023, 18.226], [0.548, 3.468, 22.469], [4.045, 7.253, 23.863], [5.793, 0.713, 24.228], [2.295, 9.838, 22.753], [0.655, 2.515, 13.832], [0.546, 8.718, 22.46], [2.299, 5.961, 24.233], [5.798, 4.594, 22.757], [5.383, 1.646, 16.01], [9.191, 8.774, 18.934], [1.305, 8.329, 13.865], [5.796, 9.842, 22.759], [9.3, 4.592, 22.76], [7.547, 6.035, 20.159], [2.344, 7.32, 20.142], [9.327, 4.819, 20.614], [2.65, 2.09, 13.018], [0.748, 2.492, 19.092], [2.294, 3.15, 24.289], [3.515, 0.73, 18.117], [4.046, 3.476, 22.472], [0.52, 4.966, 18.514], [2.322, 4.865, 20.518], [4.08, 6.352, 20.177], [4.148, 9.388, 15.794], [9.295, 0.711, 24.227], [4.047, 8.725, 22.474], [0.545, 0.744, 22.275], [5.368, 4.868, 15.671], [7.417, 7.572, 18.713], [7.545, 6.004, 22.279], [5.722, 1.993, 19.72], [7.463, 1.104, 20.114], [9.296, 3.153, 24.286], [5.794, 5.963, 24.231], [0.167, 7.528, 18.341], [7.546, 2.007, 23.856], [0.589, 6.396, 20.105], [7.545, 8.725, 22.472], [2.295, 0.708, 24.225], [4.045, 2.003, 23.857], [9.398, 3.542, 19.0], [3.157, 3.647, 18.04], [4.834, 8.729, 18.425], [2.198, 3.501, 19.347], [7.792, 4.753, 18.576], [9.689, 7.04, 15.634], [7.95, 1.489, 15.434], [6.145, 8.716, 19.37], [7.408, 10.014, 18.899], [0.839, 10.02, 13.997], [6.225, 2.884, 13.866], [3.24, 3.964, 12.987], [10.508, 10.347, 15.393], [6.285, 0.194, 13.962], [4.538, 7.219, 16.307], [6.376, 4.628, 14.283], [0.912, 4.701, 15.48], [4.679, 5.879, 18.372], [9.28, 7.351, 20.438], [1.002, 3.036, 15.376], [8.435, 9.057, 14.004], [6.962, 7.412, 15.637], [7.868, 4.785, 14.82], [2.222, 10.3, 20.568], [2.318, 0.29, 14.234], [8.412, 8.149, 15.513], [5.692, 3.765, 17.976], [5.711, 10.07, 20.626], [10.42, 2.424, 16.61]]}, "run_times": ["melt and quench of 2 cells with the learned potential PET-MAD, 64 runs (170 atoms): 3,049 to 9,246 s each on 4 vCPUs (AMD EPYC).", "r²SCAN relaxation, 128 runs (170 atoms): 120 to 1,245 s each on 16 vCPUs (AMD EPYC, Intel Xeon).", "HSE06 single point, 4 runs (170 atoms): 857 to 1,393 s each on 16 vCPUs (AMD EPYC, Intel Xeon)."]}